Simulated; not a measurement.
{"material": "amorphous SiO₂/largely crystalline HfO₂ with an oxide layer of 75% Mo and 25% In", "family": "dipole layers between amorphous silica and largely crystalline hafnia", "design": {"dopant": "Mo", "codopant": "In", "share": 25}, "added_cations_1e14_per_cm2": {"In": 1.81, "Mo": 5.44}, "method": "Learned potentials made this structure. NEP89 quenched the two films, and PET-MAD relaxed them, and then, with every mass set to 25 u, melted the middle of the stack at 5000 K, held it at 3200 K for 4.5 ps, cooled it to 1400 K in 9 ps and then to 100 K, and relaxed it. r²SCAN at 500 eV (PAW, Γ point, dipole correction) then relaxed it for up to 12 steps, towards 0.12 eV/Å. Atoms tagged 0 stayed where the potentials put them, and those tagged 2 moved as one body. The undoped stacks' and crystalline oxides' values were calculated beforehand in the DFT code, with the same PAW files. A threshold shift is the vacuum step of a blank, which is the same stack with a layer of HfO₂, less this stack's.", "check_against_measurements": "This method missed its check: for six elements, differences between mean shifts were 0.32 V off, where 0.25 was allowed and predicting no change gives 0.44. That supports a large change's direction, and not its size. The other quantities are unchecked. No measured shift was compared for In. No measured shift was compared for Mo.", "limits": "There is no silicon channel, gate metal or fixed charge, and the layer was put at the interface by hand. The potentials have no explicit long-range electrostatics. PET-MAD's energies favour large dipoles more than r²SCAN's do, so it probably exaggerates differences between layers. The slab's free faces can set its gap. The melt's height is fixed by an assumed volume for each oxide, which the added thickness mostly repeats.", "note": "This is one small glass. Its step scatters from glass to glass by 0.6 to 1.2 V, depending on the layer, so only the mean of many is a prediction. A state's shares are as the DFT code divides it among the atoms, and another division would give other shares.", "zero_of_the_shifts": "The blank only adds HfO₂ to HfO₂, which should shift nothing, yet its vacuum step lies 0.26 ± 0.05 V from that of the stack with no layer, for an unknown cause. So the zero of these shifts is unsure by about that much, and those from the blank were mostly more negative than the measured ones.", "threshold_shift_of_all_cells_V": {"mean": -0.289, "standard_error": 0.073, "cells": 125, "mean_from_the_stack_with_no_layer": -0.028}, "r2SCAN": {"vacuum_step_hafnia_less_silica_eV": -1.253, "slab_gap_eV": 2.126, "highest_filled_state_shares": {"O": 0.95, "Si": 0.0, "Hf": 0.05, "Mo": 0.0, "In": 0.0}, "lowest_empty_state_shares": {"O": 0.38, "Si": 0.0, "Hf": 0.01, "Mo": 0.57, "In": 0.04}, "threshold_shift_V": -0.422, "largest_force_left_eV_per_angstrom": 0.108, "dopants": {"In": {"effective_coordination_number": 5.01, "oxygen_bond_angstrom": 2.121, "share_of_its_oxygens_on_Si": 0.27, "share_of_its_oxygens_on_Hf": 0.36}, "Mo": {"effective_coordination_number": 4.31, "oxygen_bond_angstrom": 1.816, "share_of_its_oxygens_on_Si": 0.12, "share_of_its_oxygens_on_Hf": 0.48}}, "Si_O_Si_bridges": 45, "oxygens_on_one_Si": 6, "O_O_bonds": 0}, "structure_from_the_learned_potentials": {"cell_angstrom": [10.5, 10.5, 31.0], "elements": "O O O Si O O O Si Si Si O O O O Si O O O O O O O O O O Si Si O O O Si Si O Si O O Si O O O Si Si Si O Si O O Si O O O O O O O O Si O Si O O Si Si O Si O Si Si O Si O O O Hf O O Hf O O Hf O O O Hf O O Hf Hf Hf O O Hf Hf O O O Hf Hf O O O O O O O Hf O Hf Hf Hf O O O O O O O Hf O O Hf O O Hf O Hf O O O Hf Hf O Hf O O O O O O O O Hf Hf O Mo O O Mo O Mo O O O O In O In O O O O Mo O O O O O Mo O O Mo O O", "tags": "10011101101011011000001010011010111000100000101001110010001011000011011122122111111212222111221121222212211112121222111122112111111121211222212111111111111111111111111111111", "positions_angstrom": [[6.385, 10.051, 12.688], [8.244, 7.063, 5.42], [1.873, 1.411, 7.239], [3.593, 1.356, 12.981], [8.678, 0.946, 16.509], [2.265, 6.286, 10.434], [1.326, 9.439, 7.508], [6.66, 8.953, 11.475], [10.039, 2.784, 9.84], [7.905, 9.722, 8.716], [7.18, 2.241, 12.559], [9.821, 8.393, 6.698], [7.745, 7.903, 11.967], [2.097, 1.957, 13.254], [4.308, 3.884, 6.629], [0.981, 0.048, 11.92], [5.723, 3.243, 10.504], [9.495, 9.501, 9.045], [7.973, 9.884, 5.505], [5.726, 4.216, 5.905], [7.394, 2.097, 5.772], [3.8, 10.243, 7.734], [9.904, 1.92, 13.02], [7.485, 3.846, 7.822], [7.52, 5.771, 9.759], [7.238, 3.66, 6.209], [0.405, 1.994, 6.989], [0.817, 2.502, 10.846], [8.9, 4.264, 12.416], [1.698, 5.361, 7.975], [4.195, 7.805, 12.47], [2.68, 9.256, 8.356], [3.381, 4.033, 10.713], [2.37, 9.883, 11.414], [8.8, 2.15, 10.658], [7.784, 0.582, 7.835], [1.443, 4.853, 6.445], [3.001, 4.612, 5.934], [3.534, 0.509, 11.614], [8.394, 4.509, 5.43], [8.338, 4.94, 8.68], [3.43, 1.327, 7.629], [1.965, 6.646, 8.914], [0.536, 7.417, 8.972], [5.483, 9.862, 14.03], [4.382, 4.26, 8.232], [9.632, 4.326, 9.557], [0.031, 8.687, 8.101], [7.431, 8.528, 7.677], [2.288, 9.625, 9.855], [3.824, 2.351, 17.904], [4.854, 8.342, 13.885], [0.649, 3.451, 6.352], [0.347, 5.81, 5.642], [7.052, 9.723, 10.082], [4.195, 2.248, 6.542], [9.213, 5.822, 5.957], [9.158, 5.789, 7.584], [5.92, 3.139, 12.109], [9.852, 1.128, 6.108], [3.947, 6.195, 12.393], [0.812, 1.634, 12.26], [8.248, 0.815, 6.281], [3.086, 7.684, 8.296], [8.273, 8.459, 6.262], [10.147, 2.132, 8.384], [2.863, 5.305, 11.552], [4.339, 3.358, 9.601], [3.798, 1.894, 9.101], [8.7, 2.687, 12.202], [2.769, 8.564, 12.237], [5.194, 8.233, 11.262], [9.145, 0.971, 23.304], [5.222, 9.807, 24.005], [4.859, 6.299, 21.363], [3.948, 2.665, 25.202], [5.421, 6.128, 23.692], [7.116, 8.122, 20.262], [9.441, 7.902, 22.811], [3.846, 4.533, 21.147], [1.767, 4.778, 12.629], [6.835, 1.178, 20.474], [4.764, 2.758, 21.334], [2.841, 7.69, 24.949], [1.363, 3.556, 17.677], [1.053, 4.341, 23.509], [5.315, 2.594, 23.662], [7.775, 0.928, 24.84], [0.384, 6.337, 23.492], [2.043, 4.117, 20.396], [2.268, 1.096, 16.259], [5.272, 2.354, 19.405], [2.601, 4.344, 24.812], [3.402, 9.645, 25.397], [8.652, 3.326, 22.894], [7.231, 6.746, 22.693], [10.483, 2.539, 23.769], [0.392, 9.545, 19.83], [6.021, 8.076, 24.494], [6.87, 5.915, 25.189], [3.808, 4.248, 23.166], [6.336, 4.313, 23.285], [9.146, 2.407, 19.609], [8.735, 9.449, 24.802], [1.147, 8.285, 24.039], [0.896, 5.951, 20.306], [0.195, 2.296, 21.619], [2.912, 0.263, 17.947], [8.61, 1.72, 21.426], [7.996, 7.549, 24.364], [2.624, 6.82, 19.618], [9.144, 2.598, 25.322], [4.415, 0.46, 19.381], [1.47, 2.674, 25.374], [1.572, 6.099, 25.253], [1.125, 0.682, 23.834], [6.503, 2.465, 15.336], [8.489, 6.898, 21.133], [6.699, 10.358, 18.034], [6.766, 2.549, 17.952], [10.233, 9.778, 23.24], [3.875, 7.718, 23.29], [1.699, 9.195, 21.328], [2.701, 2.965, 16.33], [6.159, 10.485, 25.58], [5.809, 6.529, 19.345], [5.027, 9.39, 21.851], [9.889, 6.532, 17.437], [8.618, 8.413, 15.7], [3.358, 8.032, 21.309], [0.67, 2.772, 19.719], [1.347, 4.316, 15.388], [7.907, 4.241, 24.687], [3.705, 9.059, 16.951], [6.438, 0.866, 23.275], [1.999, 6.44, 21.997], [1.29, 0.939, 19.144], [6.669, 2.68, 25.17], [9.3, 5.974, 24.7], [3.825, 0.868, 23.326], [4.026, 5.956, 25.211], [5.95, 9.791, 20.162], [2.701, 1.064, 24.973], [9.561, 10.298, 21.245], [3.144, 7.557, 17.82], [6.776, 5.179, 15.846], [9.978, 5.588, 21.728], [5.923, 4.08, 14.896], [1.799, 7.044, 14.298], [8.734, 7.95, 17.313], [9.445, 9.315, 18.244], [9.236, 3.838, 16.786], [7.595, 5.519, 19.852], [4.219, 4.07, 15.413], [8.212, 3.982, 18.648], [7.14, 7.303, 17.816], [8.457, 6.082, 11.546], [1.944, 6.601, 17.007], [10.311, 4.694, 19.045], [5.079, 4.487, 19.458], [10.274, 6.694, 12.526], [7.026, 0.951, 16.695], [6.336, 10.281, 15.368], [6.144, 4.506, 13.063], [4.592, 8.28, 19.526], [4.214, 0.406, 14.127], [4.589, 2.605, 12.842], [0.147, 4.867, 16.776], [1.913, 9.042, 18.558], [9.982, 5.712, 15.141], [0.716, 5.888, 13.761], [4.576, 6.476, 17.693], [10.176, 7.596, 20.076]]}, "structure_after_r2SCAN": {"cell_angstrom": [10.5, 10.5, 31.0], "elements": "O O O Si O O O Si Si Si O O O O Si O O O O O O O O O O Si Si O O O Si Si O Si O O Si O O O Si Si Si O Si O O Si O O O O O O O O Si O Si O O Si Si O Si O Si Si O Si O O O Hf O O Hf O O Hf O O O Hf O O Hf Hf Hf O O Hf Hf O O O Hf Hf O O O O O O O Hf O Hf Hf Hf O O O O O O O Hf O O Hf O O Hf O Hf O O O Hf Hf O Hf O O O O O O O O Hf Hf O Mo O O Mo O Mo O O O O In O In O O O O Mo O O O O O Mo O O Mo O O", "tags": "10011101101011011000001010011010111000100000101001110010001011000011011122122111111212222111221121222212211112121222111122112111111121211222212111111111111111111111111111111", "positions_angstrom": [[6.127, 10.044, 12.562], [8.244, 7.063, 5.42], [1.873, 1.411, 7.239], [3.444, 1.294, 12.969], [8.112, 0.929, 16.769], [2.232, 6.274, 10.427], [1.326, 9.439, 7.508], [6.489, 8.922, 11.396], [9.981, 2.766, 9.838], [7.905, 9.722, 8.716], [7.081, 2.242, 12.556], [9.821, 8.393, 6.698], [7.55, 7.887, 11.961], [1.949, 1.908, 13.317], [4.308, 3.884, 6.629], [0.835, -0.008, 11.939], [5.655, 3.323, 10.552], [9.495, 9.501, 9.045], [7.973, 9.884, 5.505], [5.726, 4.216, 5.905], [7.394, 2.097, 5.772], [3.8, 10.243, 7.734], [9.777, 1.914, 13.019], [7.485, 3.846, 7.822], [7.478, 5.778, 9.72], [7.238, 3.66, 6.209], [0.405, 1.994, 6.989], [0.734, 2.442, 10.868], [8.782, 4.276, 12.398], [1.698, 5.361, 7.975], [4.046, 7.724, 12.378], [2.68, 9.256, 8.356], [3.264, 3.979, 10.68], [2.214, 9.824, 11.401], [8.718, 2.159, 10.647], [7.784, 0.582, 7.835], [1.443, 4.853, 6.445], [3.001, 4.612, 5.934], [3.349, 0.475, 11.605], [8.394, 4.509, 5.43], [8.338, 4.94, 8.68], [3.43, 1.327, 7.629], [1.965, 6.646, 8.914], [0.536, 7.417, 8.972], [5.283, 9.772, 13.922], [4.382, 4.26, 8.232], [9.608, 4.318, 9.572], [0.031, 8.687, 8.101], [7.431, 8.528, 7.677], [2.205, 9.62, 9.836], [2.846, 2.017, 17.46], [4.687, 8.258, 13.787], [0.649, 3.451, 6.352], [0.347, 5.81, 5.642], [6.988, 9.695, 10.043], [4.195, 2.248, 6.542], [9.213, 5.822, 5.957], [9.158, 5.789, 7.584], [5.809, 3.132, 12.154], [9.852, 1.128, 6.108], [3.828, 6.11, 12.385], [0.669, 1.577, 12.27], [8.248, 0.815, 6.281], [3.086, 7.684, 8.296], [8.273, 8.459, 6.262], [10.147, 2.132, 8.384], [2.74, 5.238, 11.531], [4.298, 3.367, 9.601], [3.798, 1.894, 9.101], [8.59, 2.696, 12.191], [2.611, 8.482, 12.188], [5.033, 8.171, 11.16], [8.027, 0.671, 22.899], [4.104, 9.508, 23.6], [3.768, 6.028, 20.967], [2.83, 2.365, 24.798], [4.303, 5.828, 23.287], [6.0, 7.846, 19.918], [8.329, 7.609, 22.404], [2.731, 4.269, 20.75], [1.601, 4.712, 12.547], [5.726, 0.921, 20.142], [3.636, 2.48, 20.925], [1.723, 7.391, 24.544], [0.474, 3.257, 17.181], [-0.065, 4.041, 23.104], [4.197, 2.295, 23.257], [6.657, 0.628, 24.435], [-0.734, 6.037, 23.087], [0.937, 3.805, 20.019], [1.236, 0.748, 15.87], [4.226, 2.095, 19.037], [1.483, 4.044, 24.407], [2.284, 9.346, 24.992], [7.552, 3.045, 22.489], [6.136, 6.423, 22.293], [9.365, 2.239, 23.364], [-0.74, 9.247, 19.423], [4.902, 7.776, 24.089], [5.752, 5.616, 24.785], [2.689, 3.948, 22.762], [5.218, 4.014, 22.88], [8.04, 2.349, 19.258], [7.617, 9.149, 24.398], [0.029, 7.986, 23.634], [-0.187, 5.664, 19.917], [-0.879, 1.968, 21.208], [1.839, -0.022, 17.584], [7.525, 1.486, 21.011], [6.878, 7.25, 23.959], [1.609, 6.489, 19.321], [8.026, 2.298, 24.917], [3.387, 0.172, 18.958], [0.352, 2.374, 24.969], [0.454, 5.8, 24.848], [0.007, 0.382, 23.429], [5.957, 2.235, 15.173], [7.386, 6.622, 20.732], [5.929, 10.135, 17.879], [5.83, 2.324, 17.7], [9.114, 9.478, 22.836], [2.757, 7.418, 22.886], [0.522, 8.889, 20.981], [1.807, 2.586, 15.834], [5.041, 10.185, 25.175], [4.704, 6.245, 18.954], [3.892, 9.099, 21.448], [8.416, 6.025, 17.096], [7.58, 7.899, 15.209], [2.228, 7.768, 20.933], [-0.418, 2.471, 19.329], [0.628, 4.118, 14.963], [6.789, 3.942, 24.282], [2.553, 8.715, 16.578], [5.32, 0.567, 22.871], [0.896, 6.136, 21.625], [0.194, 0.641, 18.731], [5.551, 2.381, 24.765], [8.182, 5.674, 24.295], [2.707, 0.569, 22.921], [2.908, 5.656, 24.806], [4.86, 9.519, 19.797], [1.582, 0.764, 24.568], [8.432, 10.025, 20.8], [2.022, 7.268, 17.513], [5.917, 4.745, 16.246], [8.879, 5.283, 21.291], [5.287, 3.825, 14.929], [1.56, 6.837, 14.348], [7.55, 7.589, 16.866], [8.462, 8.885, 17.747], [8.463, 3.623, 16.202], [6.509, 5.299, 19.404], [3.544, 3.669, 15.171], [7.274, 3.95, 18.046], [5.871, 7.233, 17.404], [8.332, 6.103, 11.528], [0.636, 6.248, 16.936], [9.389, 4.404, 18.541], [3.969, 4.213, 19.063], [10.19, 6.692, 12.354], [6.452, 0.79, 16.674], [6.147, 10.117, 15.238], [5.896, 4.421, 13.235], [3.486, 8.0, 19.098], [4.004, 0.314, 14.112], [4.458, 2.515, 12.791], [-0.644, 4.653, 16.385], [0.91, 8.742, 18.316], [9.508, 5.767, 14.869], [0.459, 5.781, 13.652], [3.395, 6.163, 17.302], [9.099, 7.292, 19.68]]}, "run_times": ["melt and quench of 2 cells with the learned potential PET-MAD, 64 runs (173 atoms): 3,303 to 6,552 s each on 4 vCPUs (AMD EPYC).", "r²SCAN relaxation, 128 runs (173 atoms): 122 to 1,024 s each on 16 vCPUs (AMD EPYC, Intel Xeon).", "HSE06 single point, 3 runs (173 atoms): 577 to 1,211 s each on 16 vCPUs (AMD EPYC, Intel Xeon)."]}